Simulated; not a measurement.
{"formula": "TbTc2", "space_group": "P6_3/mmc", "property": "plasma frequency and Fermi velocity", "method": {"name": "r²SCAN", "program": "Our DFT code and BoltzTraP2 26.3.1", "known_error": "In our tests on 28 metals, its plasma frequencies missed the measured ones by 13% in the median and were mostly too high, most of all in the magnets Fe and FeSn, at 1.7 and 2.6 times the measured."}, "notes": ["BoltzTraP2 interpolated the bands from 488 irreducible k-points. The sums over the Fermi surface are at 300 K, without spin–orbit coupling. The plasma frequency is Drude's, unscreened. All electrons are taken to have one mean free path λ, which isn't calculated. Correlations that make electrons heavier are left out.", "The remaining notes are on the crystal's structure and ground state.", "Tb is calculated as trivalent, with its 4f electrons held in the core, so their moment and levels are left out. Its PAW file is pslibrary's, regenerated with an added f projector that was set by agreement with VASP."], "values": {"plasma_frequency_eV": 3.79, "rms_fermi_velocity_1e5_m_per_s": 2.9, "resistivity_times_mean_free_path_1e-16_ohm_m2": 11.9, "lowest_plasma_frequency_eV": 3.41, "highest_plasma_frequency_eV": 3.97, "resistivity_times_mean_free_path_along_best_axis_1e-16_ohm_m2": 11.0, "resistivity_times_mean_free_path_along_worst_axis_1e-16_ohm_m2": 14.2}, "structure": {"cell": {"a": 5.362, "c": 8.831}, "sites": [["Tb", "4f", "1/3", "2/3", 0.0625], ["Tc", "2a", 0, 0, 0], ["Tc", "6h", 0.829, 0.658, 0.25]], "relaxed_in": "r²SCAN", "starting_structure": "a calculated one from the Materials Project"}, "ground_state": {"method": "r²SCAN", "program": "our DFT code", "energy_above_hull_meV_per_atom": 0, "magnetic_order_without_4f_moments": "none"}, "notes_on_the_results": {"notes": ["The plasma frequency is 3.97 eV in the ab plane and 3.41 along c, with a root mean square of 3.79. On their own k-mesh, these sums have 1.20 states per eV and atom at the Fermi level.", "The resistivity times λ is 11.0 × 10⁻¹⁶ Ω m² in the ab plane and 14.2 along c, with a harmonic mean of 11.9."]}, "run_times": {"this_property": ["Our DFT code, r²SCAN single point with band energies (12 atoms, 320 k-points, bands at 48 k-points): 22 s on 4 vCPUs (AMD EPYC).", "Our DFT code, r²SCAN single point with band energies, 6 runs (12 atoms, 320 k-points): from 12 s (bands at 95 k-points) to 27 s (bands at 320 k-points) on 16 vCPUs (AMD EPYC), summing to 1.9 min.", "BoltzTraP2, band interpolation and Boltzmann transport, 4 runs (12 atoms, 14 bands): from 9 s (198 irreducible k-points) to 10 s (488 irreducible k-points) on 4 vCPUs (Intel Xeon), summing to 39 s.", "Together these used 34 vCPU-minutes."]}}